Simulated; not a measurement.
{"formula": "LaZr2F11", "space_group": "Ibam", "property": "orbital make-up of the electronic states", "method": {"name": "r²SCAN, with Löwdin's projections of the states", "program": "our DFT code", "known_error": "In our tests on 61 crystals, our DFT code and VASP agreed within 0.05 eV on a centre and 1 point on a share nine times in ten, but another choice of orbitals often changes a share by 10 to 60% of itself, and typically moves a centre by 0.1 eV, or by 0.3 for an early metal's d and 0.7 for a metal's p."}, "notes": ["Our DFT code projects the states on free atoms' orbitals, made orthogonal by Löwdin's method, and our own script averages over energy, so counts and shares are approximate.", "A shell's centre is the mean energy of the middle 80% of its filled states, over all its element's atoms, and its marks are the means around their 10% and 90% points. Its count includes its share of the bonds, so a formally empty shell has one too.", "What a shell has below the lowest energy that is counted, as in the 2s bands of N, O and F, is left out, so its count can be short.", "Energies are from the valence-band top, and states are counted down to −12 eV. A shell may have gaps between its marks, so its centre is a mean and needn't be a level. Weight in a distant band can pull a mark far out, and the centre too.", "The shares of the highest filled and the lowest empty state are means over any states that are degenerate with them. Those within 0.3 eV can differ, since a flatter band nearby can outweigh that state.", "The rest of the states lies in shells that aren't named, such as most elements' outer s, or in no orbital, as between the atoms. Most metals' empty p shells aren't projected on, so their neighbours' counts and shares take in part of that weight.", "The d shell of La is wide enough to take in part of the neighbours' states, so its weight in the filled states can be too high.", "The f shell of La is empty in the free atom, so its count is mixed in from other states, and its weight in the filled states depends much on the projection.", "r²SCAN puts the empty f levels of La too low, so their share of the lowest empty states can be too high.", "The remaining notes are on the crystal's structure and ground state.", "The gap of a halide in r²SCAN is typically 25 to 35% too narrow, by our tests."], "structure": {"cell": {"a": 7.811, "b": 10.144, "c": 11.139}, "sites": [["La", "4a", 0, 0, 0.25], ["Zr", "8j", 0.1317, 0.3195, 0], ["F", "4d", 0.5, 0, 0], ["F", "8j", 0.1306, 0.7197, 0], ["F", "16k", 0.1027, 0.1869, 0.1353], ["F", "16k", 0.2371, 0.0772, 0.3725]], "relaxed_in": "r²SCAN", "starting_structure": "a calculated one from the Materials Project"}, "values": {"filled_shells": {"La 5d": {"electrons_per_atom": 0.8, "centre_eV": -2.21, "lower_mark_eV": -3.1, "upper_mark_eV": -1.0}, "La 4f": {"electrons_per_atom": 0.2, "centre_eV": -1.45, "lower_mark_eV": -2.8, "upper_mark_eV": -0.5}, "Zr 4d": {"electrons_per_atom": 1.4, "centre_eV": -2.78, "lower_mark_eV": -3.6, "upper_mark_eV": -1.6}, "F 2p": {"electrons_per_atom": 5.5, "centre_eV": -1.46, "lower_mark_eV": -3.1, "upper_mark_eV": -0.3}}, "shares_within_0.3_eV_of_the_valence_band_top_percent": {"F 2p": 99}, "shares_within_0.3_eV_of_the_conduction_band_bottom_percent": {"Zr 4d": 73, "La 4f": 13, "F 2p": 8, "La 5d": 3, "the rest": 4}, "shares_of_the_highest_filled_state_percent": {"F 2p": 99, "the rest": 1}, "shares_of_the_lowest_empty_state_percent": {"Zr 4d": 81, "F 2p": 8, "La 4f": 7, "the rest": 4}}, "ground_state": {"method": "r²SCAN", "program": "our DFT code", "energy_above_hull_meV_per_atom": 11, "magnetic_order": "none"}, "run_times": {"this_property": ["Our DFT code, r²SCAN single point with density of states (28 atoms, 4×4×4 k-mesh, 9×9×9 k-mesh for the density of states): 47 s on 16 vCPUs (AMD EPYC)."]}}